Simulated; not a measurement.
{"material": "amorphous SiO₂/largely crystalline HfO₂ with an oxide layer of 75% Tc and 25% Na", "family": "dipole layers between amorphous silica and largely crystalline hafnia", "design": {"dopant": "Na", "codopant": "Tc", "share": 75}, "added_cations_1e14_per_cm2": {"Na": 1.81, "Tc": 5.44}, "method": "Learned potentials made this structure. NEP89 quenched the two films, and PET-MAD relaxed them, and then, with every mass set to 25 u, melted the middle of the stack at 5000 K, held it at 3200 K for 4.5 ps, cooled it to 1400 K in 9 ps and then to 100 K, and relaxed it. r²SCAN at 500 eV (PAW, Γ point, dipole correction) then relaxed it for up to 12 steps, towards 0.12 eV/Å. Atoms tagged 0 stayed where the potentials put them, and those tagged 2 moved as one body. The undoped stacks' and crystalline oxides' values were calculated beforehand in the DFT code, with the same PAW files. A threshold shift is the vacuum step of a blank, which is the same stack with a layer of HfO₂, less this stack's. In trials with Tc alone, no chain of bonds joined the silica to the hafnia in 8 of 11 cells. The shift of such a cell is that of two separate faces with the oxide between them, and not of a bonded gate stack.", "check_against_measurements": "This method missed its check: for six elements, differences between mean shifts were 0.32 V off, where 0.25 was allowed and predicting no change gives 0.44. That supports a large change's direction, and not its size. The other quantities are unchecked. No measured shift was compared for Na. No measured shift was compared for Tc.", "limits": "There is no silicon channel, gate metal or fixed charge, and the layer was put at the interface by hand. The potentials have no explicit long-range electrostatics. PET-MAD's energies favour large dipoles more than r²SCAN's do, so it probably exaggerates differences between layers. The slab's free faces can set its gap. The melt's height is fixed by an assumed volume for each oxide, which the added thickness mostly repeats.", "note": "This is one small glass. Its step scatters from glass to glass by 0.6 to 1.2 V, depending on the layer, so only the mean of many is a prediction. A state's shares are as the DFT code divides it among the atoms, and another division would give other shares.", "zero_of_the_shifts": "The blank only adds HfO₂ to HfO₂, which should shift nothing, yet its vacuum step lies 0.26 ± 0.05 V from that of the stack with no layer, for an unknown cause. So the zero of these shifts is unsure by about that much, and those from the blank were mostly more negative than the measured ones.", "left_out_of_the_mean_because": "the gap was under 0.2 eV", "r2SCAN": {"vacuum_step_hafnia_less_silica_eV": -1.14, "slab_gap_eV": 0.012, "highest_filled_state_shares": {"O": 0.45, "Si": 0.01, "Hf": 0.02, "Tc": 0.52, "Na": 0.0}, "lowest_empty_state_shares": {"O": 0.45, "Si": 0.01, "Hf": 0.01, "Tc": 0.52, "Na": 0.0}, "threshold_shift_V": -0.718, "largest_force_left_eV_per_angstrom": 0.066, "dopants": {"Na": {"effective_coordination_number": 4.86, "oxygen_bond_angstrom": 2.399, "share_of_its_oxygens_on_Si": 0.5, "share_of_its_oxygens_on_Hf": 0.2}, "Tc": {"effective_coordination_number": 3.98, "oxygen_bond_angstrom": 1.739, "share_of_its_oxygens_on_Si": 0.15, "share_of_its_oxygens_on_Hf": 0.5}}, "Si_O_Si_bridges": 45, "oxygens_on_one_Si": 7, "O_O_bonds": 1}, "structure_from_the_learned_potentials": {"cell_angstrom": [10.5, 10.5, 32.0], "elements": "O O Si O Si O O O O O Si Si O O O O O O O Si O O Si O O O O O Si O O O O Si O Si O Si O O Si O O O Si O O O Si O Si Si Si Si Si O O O O O O O O O Si Si Si Si O Si O Si Hf O O O Hf Hf O O O O O O Hf Hf O O O O O O O O O O O O O O O Hf Hf O O Hf Hf O O Hf Hf O O O Hf O O Hf Hf Hf O Hf O O O O O Hf O O Hf Hf O Hf O O O O Hf Hf O O Hf Hf O O O Tc O O O Na O O O O O O Na O O Tc O O Tc O Tc O O Tc O O O Tc", "tags": "000100110111100000111011001101010000010101100100101111111100111110000000112212212121222121111221222222112111122221221122112121122211211112121112111111111111111111111111111111", "positions_angstrom": [[3.497, 2.172, 6.594], [4.709, 10.22, 8.921], [0.591, 2.062, 8.956], [7.398, 2.547, 9.515], [2.102, 1.363, 6.604], [1.678, 7.81, 5.496], [0.866, 1.99, 10.51], [2.779, 3.715, 11.346], [9.574, 1.588, 8.612], [8.542, 0.578, 10.885], [6.9, 3.976, 10.042], [9.52, 4.928, 11.694], [5.668, 3.872, 11.076], [1.025, 2.388, 5.939], [9.637, 4.157, 6.687], [4.038, 8.484, 6.148], [7.383, 0.137, 8.563], [5.687, 0.768, 6.754], [4.617, 7.917, 11.214], [4.226, 4.465, 11.68], [10.138, 6.091, 10.735], [10.448, 8.305, 9.229], [4.736, 1.0, 9.933], [8.188, 4.473, 10.908], [1.365, 6.654, 7.877], [8.922, 6.267, 8.308], [8.262, 7.819, 10.508], [2.3, 7.716, 10.147], [2.509, 8.99, 6.254], [9.005, 7.76, 13.213], [2.26, 10.498, 5.729], [3.446, 1.028, 10.901], [4.19, 7.248, 8.525], [8.236, 1.189, 9.431], [9.948, 6.637, 5.962], [6.011, 10.142, 7.896], [7.526, 5.428, 6.268], [3.788, 7.069, 10.066], [5.747, 3.474, 6.669], [5.019, 8.033, 13.88], [4.978, 2.168, 7.209], [9.07, 5.246, 13.219], [4.607, 2.075, 13.125], [4.911, 2.234, 8.852], [9.001, 5.64, 6.816], [6.732, 6.819, 12.356], [5.216, 6.1, 6.629], [1.629, 1.094, 8.153], [1.425, 2.936, 11.683], [0.963, 3.523, 8.316], [5.156, 7.121, 12.511], [9.432, 7.087, 9.634], [7.253, 0.408, 11.85], [3.322, 1.28, 12.506], [8.938, 6.477, 14.271], [3.97, 5.533, 10.39], [4.409, 5.738, 12.807], [1.872, 1.891, 12.864], [6.573, 4.87, 8.722], [2.074, 9.091, 7.807], [7.128, 9.376, 12.327], [5.952, 0.839, 11.022], [0.181, 3.867, 12.02], [4.458, 3.532, 13.23], [7.868, 7.955, 12.07], [6.244, 4.941, 7.115], [4.938, 7.596, 7.157], [1.471, 7.997, 8.802], [6.199, 8.6, 7.429], [1.042, 6.544, 6.278], [1.518, 5.007, 5.994], [0.704, 3.779, 6.714], [2.843, 9.486, 22.395], [2.219, 7.699, 21.962], [6.36, 6.579, 24.688], [9.86, 4.056, 24.498], [6.265, 1.259, 22.274], [8.11, 5.463, 24.98], [8.106, 9.342, 26.434], [1.911, 10.488, 20.52], [6.36, 4.054, 24.497], [8.137, 5.271, 22.89], [2.86, 6.578, 24.69], [1.124, 5.155, 22.778], [4.609, 5.464, 24.98], [1.108, 0.216, 24.966], [8.113, 6.904, 26.5], [8.931, 10.348, 20.172], [9.859, 1.335, 24.68], [0.343, 7.155, 19.3], [9.347, 4.051, 17.866], [4.357, 4.567, 20.381], [4.583, 0.101, 22.776], [4.607, 9.343, 26.438], [4.61, 6.903, 26.504], [5.05, 2.873, 22.212], [6.357, 9.307, 24.485], [4.608, 4.09, 26.45], [9.86, 6.581, 24.678], [4.607, 1.648, 26.495], [9.86, 9.31, 24.483], [6.36, 8.053, 26.071], [9.206, 8.354, 19.523], [0.489, 8.487, 17.042], [2.86, 9.304, 24.484], [9.771, 10.439, 22.061], [5.518, 3.19, 19.296], [7.684, 2.779, 22.54], [1.665, 5.852, 17.421], [1.108, 5.464, 24.979], [9.86, 8.051, 26.066], [1.11, 4.09, 26.451], [1.109, 1.647, 26.497], [6.504, 2.011, 17.787], [2.86, 8.053, 26.071], [2.859, 1.33, 24.679], [10.148, 1.914, 21.744], [7.568, 0.423, 18.749], [9.86, 2.797, 26.078], [6.359, 2.796, 26.077], [4.337, 7.114, 18.513], [3.268, 5.384, 18.813], [8.108, 4.089, 26.453], [9.98, 1.802, 14.937], [2.858, 4.054, 24.495], [7.97, 0.157, 22.824], [4.632, 5.473, 22.866], [4.608, 0.214, 24.965], [1.105, 6.902, 26.501], [6.359, 1.331, 24.682], [0.684, 6.628, 21.294], [8.373, 5.258, 19.381], [8.109, 1.648, 26.499], [3.067, 4.479, 22.124], [10.017, 8.382, 21.452], [7.852, 7.044, 19.985], [7.847, 3.286, 15.513], [1.108, 9.342, 26.437], [9.52, 3.667, 22.422], [8.109, 0.217, 24.965], [3.86, 1.73, 19.531], [1.179, 10.439, 22.882], [6.369, 4.44, 22.388], [2.859, 2.796, 26.075], [6.972, 4.244, 20.426], [10.289, 6.509, 15.301], [9.055, 6.608, 17.664], [9.101, 0.598, 14.18], [8.87, 1.557, 17.663], [6.436, 1.318, 20.274], [2.328, 2.614, 21.611], [6.471, 4.602, 14.01], [2.718, 8.586, 15.445], [7.643, 1.273, 13.198], [2.951, 9.526, 18.166], [5.708, 9.722, 18.382], [6.92, 4.371, 18.027], [8.487, 10.012, 15.332], [7.299, 8.097, 16.381], [4.182, 3.946, 17.95], [4.983, 10.193, 15.668], [2.232, 1.658, 20.147], [1.208, 2.324, 19.007], [2.084, 5.354, 20.439], [0.222, 6.841, 17.076], [7.634, 6.367, 15.13], [8.013, 3.086, 17.162], [3.389, 10.298, 13.218], [4.171, 9.049, 20.611], [3.98, 9.326, 14.635], [10.149, 10.295, 13.157], [8.187, 9.218, 18.031], [9.767, 4.898, 20.791], [4.299, 8.868, 18.907]]}, "structure_after_r2SCAN": {"cell_angstrom": [10.5, 10.5, 32.0], "elements": "O O Si O Si O O O O O Si Si O O O O O O O Si O O Si O O O O O Si O O O O Si O Si O Si O O Si O O O Si O O O Si O Si Si Si Si Si O O O O O O O O O Si Si Si Si O Si O Si Hf O O O Hf Hf O O O O O O Hf Hf O O O O O O O O O O O O O O O Hf Hf O O Hf Hf O O Hf Hf O O O Hf O O Hf Hf Hf O Hf O O O O O Hf O O Hf Hf O Hf O O O O Hf Hf O O Hf Hf O O O Tc O O O Na O O O O O O Na O O Tc O O Tc O Tc O O Tc O O O Tc", "tags": "000100110111100000111011001101010000010101100100101111111100111110000000112212212121222121111221222222112111122221221122112121122211211112121112111111111111111111111111111111", "positions_angstrom": [[3.497, 2.172, 6.594], [4.709, 10.22, 8.921], [0.591, 2.062, 8.956], [7.415, 2.561, 9.539], [2.102, 1.363, 6.604], [1.678, 7.81, 5.496], [0.827, 2.025, 10.515], [2.677, 3.796, 11.345], [9.574, 1.588, 8.612], [8.517, 0.582, 10.895], [6.864, 3.977, 10.057], [9.441, 4.968, 11.752], [5.602, 3.851, 11.058], [1.025, 2.388, 5.939], [9.637, 4.157, 6.687], [4.038, 8.484, 6.148], [7.383, 0.137, 8.563], [5.687, 0.768, 6.754], [4.56, 7.936, 11.201], [4.163, 4.471, 11.659], [10.061, 6.116, 10.772], [10.448, 8.305, 9.229], [4.697, 1.007, 9.927], [8.098, 4.513, 10.979], [1.365, 6.654, 7.877], [8.922, 6.267, 8.308], [8.218, 7.871, 10.465], [2.277, 7.698, 10.147], [2.509, 8.99, 6.254], [8.89, 7.839, 13.183], [2.26, 10.498, 5.729], [3.406, 1.052, 10.893], [4.19, 7.248, 8.525], [8.236, 1.189, 9.431], [9.948, 6.637, 5.962], [6.011, 10.142, 7.896], [7.526, 5.428, 6.268], [3.768, 7.07, 10.056], [5.747, 3.474, 6.669], [4.842, 8.025, 13.882], [4.978, 2.168, 7.209], [8.994, 5.329, 13.275], [4.528, 2.082, 13.128], [4.911, 2.234, 8.852], [9.001, 5.64, 6.816], [6.648, 6.877, 12.289], [5.216, 6.1, 6.629], [1.629, 1.094, 8.153], [1.353, 2.978, 11.7], [0.963, 3.523, 8.316], [5.074, 7.148, 12.509], [9.407, 7.108, 9.635], [7.203, 0.455, 11.832], [3.254, 1.26, 12.51], [8.687, 6.592, 14.261], [3.952, 5.534, 10.36], [4.376, 5.732, 12.782], [1.821, 1.92, 12.856], [6.573, 4.87, 8.722], [2.074, 9.091, 7.807], [7.048, 9.433, 12.307], [5.912, 0.889, 11.009], [0.076, 3.87, 12.063], [4.364, 3.531, 13.211], [7.779, 8.017, 12.015], [6.244, 4.941, 7.115], [4.938, 7.596, 7.157], [1.471, 7.997, 8.802], [6.199, 8.6, 7.429], [1.042, 6.544, 6.278], [1.518, 5.007, 5.994], [0.704, 3.779, 6.714], [1.816, 9.963, 22.424], [1.218, 8.165, 22.037], [5.319, 7.067, 24.695], [8.819, 4.544, 24.505], [5.224, 1.749, 22.311], [7.069, 5.952, 24.987], [7.065, 9.831, 26.44], [0.931, 10.908, 20.451], [5.319, 4.543, 24.503], [7.089, 5.747, 22.877], [1.819, 7.067, 24.696], [0.086, 5.558, 22.8], [3.568, 5.953, 24.987], [0.067, 0.704, 24.972], [7.072, 7.392, 26.507], [7.953, 10.736, 20.226], [8.818, 1.824, 24.687], [-0.482, 7.648, 19.32], [8.53, 4.459, 17.875], [3.448, 4.785, 20.447], [3.542, 0.574, 22.773], [3.566, 9.832, 26.444], [3.569, 7.392, 26.51], [3.963, 3.333, 22.434], [5.316, 9.795, 24.491], [3.567, 4.578, 26.456], [8.819, 7.07, 24.685], [3.566, 2.136, 26.501], [8.819, 9.798, 24.489], [5.319, 8.542, 26.077], [8.283, 8.774, 19.517], [-0.135, 8.863, 16.968], [1.819, 9.793, 24.49], [8.736, 10.867, 22.116], [4.698, 3.604, 19.177], [6.628, 3.273, 22.525], [0.878, 6.16, 17.645], [0.068, 5.952, 24.986], [8.819, 8.54, 26.072], [0.069, 4.578, 26.458], [0.068, 2.136, 26.503], [5.682, 2.363, 17.731], [1.819, 8.541, 26.078], [1.818, 1.819, 24.685], [9.062, 2.36, 21.813], [6.657, 0.826, 18.798], [8.819, 3.286, 26.085], [5.318, 3.285, 26.083], [3.543, 7.498, 18.65], [2.451, 5.777, 18.933], [7.067, 4.578, 26.459], [9.662, 2.081, 15.099], [1.817, 4.543, 24.502], [6.922, 0.64, 22.838], [3.596, 5.956, 22.855], [3.567, 0.703, 24.971], [0.064, 7.391, 26.507], [5.318, 1.82, 24.689], [-0.242, 7.046, 21.337], [7.455, 5.682, 19.319], [7.068, 2.136, 26.505], [2.122, 4.809, 22.207], [9.047, 8.782, 21.463], [6.918, 7.466, 19.914], [7.287, 3.413, 15.509], [0.067, 9.831, 26.443], [8.497, 4.149, 22.432], [7.068, 0.706, 24.972], [2.928, 2.088, 19.422], [0.156, 10.923, 22.876], [5.338, 4.907, 22.352], [1.818, 3.285, 26.081], [6.01, 4.721, 20.375], [9.843, 6.703, 15.468], [8.285, 7.055, 17.679], [8.93, 0.803, 14.304], [8.084, 1.918, 17.827], [5.456, 1.828, 20.294], [1.316, 2.976, 21.499], [6.344, 4.66, 13.836], [2.383, 8.515, 15.311], [7.558, 1.362, 13.166], [2.144, 9.883, 18.119], [4.835, 10.111, 18.624], [6.102, 4.725, 17.933], [8.252, 10.221, 15.415], [6.837, 8.399, 16.152], [3.345, 4.406, 17.945], [4.743, 10.021, 15.813], [1.319, 2.048, 20.034], [0.287, 2.702, 18.896], [1.239, 5.806, 20.556], [-0.475, 7.256, 17.232], [7.291, 6.525, 14.977], [7.265, 3.402, 17.183], [3.362, 10.28, 13.2], [3.145, 9.424, 20.677], [3.742, 9.26, 14.684], [10.096, 10.506, 13.412], [7.268, 9.652, 18.006], [8.8, 5.348, 20.77], [3.408, 9.244, 18.998]]}, "run_times": ["melt and quench of 2 cells with the learned potential PET-MAD, 64 runs (174 atoms): 2,402 to 5,936 s each on 4 vCPUs (AMD EPYC, Intel Xeon).", "r²SCAN relaxation, 128 runs (174 atoms): 200 to 1,229 s each on 16 vCPUs (AMD EPYC, Intel Xeon).", "HSE06 single point, 3 runs (174 atoms): 1,116 to 1,695 s each on 16 vCPUs (Intel Xeon)."]}